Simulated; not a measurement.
{"formula": "VO2", "space_group": "C2/c", "property": "effective masses", "method": {"name": "r²SCAN+U without spin–orbit coupling or phonons, as the bare bands' conductivity masses, averaged over each edge's carriers at 300 K", "program": "The DFT code and BoltzTraP2 26.3.1", "known_error": "We have no test on magnets, whose masses depend strongly on the functional and the U."}, "notes": ["A carrier's mass is the harmonic mean over directions.", "The distance to the next band is the least at one k-point, among the states within 0.1 eV of the edge.", "A density-of-states mass is that of one band with both spins which would hold as many carriers.", "The moments are held in their order, which a real crystal may have lost at 300 K. Another order, even of nearly the same energy, can halve or double a heavy mass.", "These masses can depend strongly on the U, and with the same U two codes differed by a quarter in one of our tests. Real carriers in such a crystal may hop as small polarons, which are left out.", "Coordinates of k are in the reciprocal axes of the conventional cell.", "The remaining notes are on the crystal's structure and ground state.", "In our tests on oxides, the gap in r²SCAN with a U missed measured ones by 0.5 eV on average, and was about as often too wide as too narrow.", "r²SCAN+U can choose the wrong magnetic order, or give one to a crystal that really has none.", "With a U, an order of the d orbitals can distort a crystal far more than it really does."], "caution": "Some of these results are doubtful; see the notes after them.", "values": {"electron_mass_mₑ": 1.7, "electron_masses_by_direction_mₑ": {"at 23° from [101]": 1.0, "along b": 2.2, "at 16° from [10−1]": 3.4}, "electron_density_of_states_mass_mₑ": 1.2, "effective_density_of_conduction_states_at_300_K_per_cm3": 3.1e+19, "conduction_bottom_at": "Γ", "distance_to_the_next_conduction_band_of_its_spin_eV": 0.56, "distance_to_the_conduction_bottom_of_the_other_spin_eV": 0.62, "hole_mass_mₑ": 3.0, "hole_masses_by_direction_mₑ": {"at 13° from [10−1]": 1.8, "at 19° from [101]": 3.5, "along b": 6.1}, "hole_density_of_states_mass_mₑ": 2.9, "effective_density_of_valence_states_at_300_K_per_cm3": 1.3e+20, "valence_top_at": "near k = (0.66, 0.03, −0.5)", "distance_to_the_next_valence_band_of_its_spin_eV": 0.1, "distance_to_the_valence_top_of_the_other_spin_eV": 2.02}, "structure": {"cell": {"a": 5.586, "b": 8.249, "c": 6.213, "beta": 91.24}, "sites": [["V", "4a", 0, 0, 0], ["V", "4e", 0, 0.3569, 0.25], ["O", "8f", 0.0005, 0.2366, 0.0352], ["O", "8f", 0.2347, 0.0234, 0.7461]], "relaxed_in": "r²SCAN+U (U = 1 eV on V)", "starting_structure": "a calculated one from the Open Quantum Materials Database"}, "ground_state": {"method": "r²SCAN+U", "program": "dft", "energy_above_hull_meV_per_atom": 22, "magnetic_order": "ferromagnetic", "kind_of_order_is_decided_in_this_method": false}, "notes_on_the_results": {"notes": ["HSE06 puts the valence top near k = (0.23, 1, 0.49), so the holes' masses may differ from these.", "The gap of these bands, 0.72 eV, is well under HSE06's, 1.96, but HSE06 can overstate the gaps of such compounds, so either may be the nearer.", "The remaining notes are on the crystal's structure and ground state.", "The crystal's relaxation began in space group Cmcm with 12 atoms in the primitive cell, and didn't keep that symmetry.", "The crystal lies 22 meV per atom above another structure of this formula, one from our own calculations in space group P2_1/c.", "Another structure of this formula, a measured one (COD 3000344) in space group P2_1/c, lies 13 meV per atom below the crystal.", "The magnetic order is undecided, since the lowest states are too close to rank with confidence."]}, "run_times": {"this_property": ["r²SCAN+U single point with band energies, 6 runs (12 atoms, 294 k-points, spin-polarised): from 13 s (bands at 1 k-point) to 29 s (bands at 320 k-points) on 16 vCPUs (AMD EPYC), summing to 1.8 min.", "BoltzTraP2, band interpolation and Boltzmann transport (12 atoms, 6 bands, 626 irreducible k-points): 11 s on 4 vCPUs (AMD EPYC).", "Together these used 30 vCPU-minutes."]}}